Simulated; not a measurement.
{"formula": "SnSe5", "space_group": "C2/m", "property": "Bader charges", "method": {"name": "r²SCAN+rVV10, with Bader's analysis of the density", "program": "our DFT code", "known_error": "In our tests on over 100 crystals, our DFT code's and VASP's mean charges of an element differed by 0.01 e in the median, and by about 0.3 e at most, in perchlorates, where our DFT code's match a calculation with all the electrons."}, "notes": ["Sites are numbered by element in the order of the structure's list, and are given only where an element's atoms differ by 0.05 e or more.", "A Bader charge is not an oxidation state: in a salt it's usually smaller, and in an alloy it also counts how the atoms share the space.", "Our own script averages the atoms' charges, and gives any maximum of the density on a bond between two like atoms of a non-metal or metalloid to those atoms.", "The values leave out spin–orbit coupling."], "caution": "The crystal's structure or ground state is in some doubt; see the notes after the results.", "values": {"mean_charges_e": {"Sn": 1.35, "Se": -0.27}, "charges_of_unlike_sites_e": {"Se1": 0.41, "Se2": -0.36, "Se3": -0.52}, "mean_basin_volumes_Å3": {"Sn": 16.6, "Se": 27.1}}, "structure": {"cell": {"a": 12.601, "b": 3.793, "c": 6.462, "beta": 100.25}, "sites": [["Sn", "2a", 0, 0, 0], ["Se", "2d", 0, 0.5, 0.5], ["Se", "4i", 0.127, 0, 0.3845], ["Se", "4i", 0.372, 0, 0.1244]], "relaxed_in": "r²SCAN+rVV10", "starting_structure": "a calculated one from the Open Quantum Materials Database"}, "ground_state": {"method": "r²SCAN+rVV10", "program": "our DFT code", "energy_above_hull_meV_per_atom": 102, "magnetic_order": "none"}, "notes_on_the_results": {"notes": ["The remaining notes are on the crystal's structure and ground state.", "The crystal's relaxation began in space group P-1 with 6 atoms in the primitive cell, and ended within 0.03 Å of the higher symmetry of space group C2/m.", "In r²SCAN+rVV10, a gap as narrow as this crystal's is often half the real one, or less."]}, "run_times": {"this_property": ["Our DFT code, r²SCAN+rVV10 single point with Bader charges (6 atoms, 288 k-points): 10 s on 16 vCPUs (AMD EPYC)."]}}